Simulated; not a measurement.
{"formula": "Ti2IrZn", "space_group": "Cmcm", "property": "magnetic ground state among collinear orders", "method": {"name": "r²SCAN", "program": "dft", "known_error": "On metals with no moment on V to Ni or in an f shell in our tests, it told rightly whether a magnet has a net moment or is an antiferromagnet in 4 of 7, gave moments to 7 of 18 that have no magnetic order, and made weak magnets' moments several times too large. Its competing phases and elements may have used any of our builds. Put on one zero, their energies agreed within 0.13 meV per atom in nine of ten, but about one magnetic run in fifty ended in another state."}, "notes": ["The moments are spins alone, and a site's is that within a sphere whose radius is about 0.4 of its atom's shortest bond.", "The values with spin–orbit coupling rest on a further run, with no atom moved and the spins started along c. All the others leave it out."], "caution": "Some of these results are doubtful; see the notes after them.", "values": {"magnetic_order": "antiferromagnetic", "kind_of_order_is_decided_in_this_method": false, "net_moment_μB_per_formula_unit": 0.0, "site_moments_μB": {"Ti": [0.19, -0.19]}, "with_spin_orbit": {"sizes_of_spin_moments_μB": {"Ti": 0.17}}, "without_it_on_the_same_k_points": {"sizes_of_spin_moments_μB": {"Ti": 0.18}}, "list_of_orders": [{"order": "parallel spins", "energy_meV_per_magnetic_atom": 0}, {"order": "the ground state's order (spins opposed in none of the Ti–Ti pairs at 2.96 Å, none at 3.09 Å and all at 3.25 Å)", "energy_meV_per_magnetic_atom": 1.8}, {"order": "spins opposed in half of the Ti–Ti pairs at 2.96 Å, half at 3.09 Å and none at 3.25 Å", "energy_meV_per_magnetic_atom": 2.8}, {"order": "spins opposed in none of the Ti–Ti pairs at 2.96 Å, all at 3.09 Å and none at 3.25 Å", "energy_meV_per_magnetic_atom": 4.0}]}, "structure": {"cell": {"a": 6.444, "b": 8.634, "c": 4.297}, "sites": [["Ti", "8g", 0.2534, 0.1189, 0.25], ["Ir", "4c", 0, 0.8705, 0.25], ["Zn", "4c", 0, 0.363, 0.25]], "relaxed_in": "r²SCAN", "starting_structure": "a calculated one from the Alexandria database"}, "ground_state": {"method": "r²SCAN", "program": "dft", "energy_above_hull_meV_per_atom": 49}, "notes_on_the_results": {"notes": ["By their coarse meshes of k-points, the list's energies can be several meV off.", "The magnetic order is undecided, since the lowest states are too close to rank with confidence. One of them has a net moment of 0.6 μB per formula unit, and the values are for another. Spins are parallel out to 3.12 Å, and opposed in all of the Ti–Ti pairs at 3.18 Å and in all at 3.27 Å. The spins form alternating (100) layers, 3.2 Å apart. DFT often gives a metal weak moments that the real one lacks, so this one's may not be real.", "This is the lowest state found from 14 collinear starts. The list's distances and energies, per Ti, are from rougher runs with fewer k-points, on the structure relaxed from parallel spins. With the two compared states relaxed and with the full k-points, this state lies 0.6 meV per Ti below parallel spins. The list leaves out the state without moments, which lies at +4.6."]}}